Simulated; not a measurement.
{"formula": "C13H11N3O5", "space_group": "P2_1", "property": "electric field gradients and quadrupole couplings", "method": {"name": "r²SCAN+rVV10", "program": "dft", "known_error": "In our tests on 74 crystals, 83 quadrupole couplings of various elements lay typically 10% from the measured ones, and within 25% four times in five, though small ones can be far off."}, "notes": ["The gradients are for atoms at rest. Vzz is the tensor's principal value of largest size. A coupling is the size of eQVzz/h, for the isotope's tabulated quadrupole moment Q (Stone, IAEA, INDC(NDS)-0833, 2021). A site's number counts its element's sites in the structure's order.", "Our tests had no ²H, and no ¹⁴N in a molecule. Where water or a CH₃, NH₃ or NH₄ group turns, a measured coupling is an average, and can be far smaller.", "The remaining notes are on the crystal's structure and ground state.", "In a crystal of molecules, the gap in r²SCAN+rVV10 was typically 35 to 45% narrower than by G₀W₀ in our tests."], "caution": "Some of these results are doubtful; see the notes after them.", "values": {"sites": {"C1": {"Vzz_1e21_V_per_m2": 1.46, "asymmetry": 0.33}, "C2": {"Vzz_1e21_V_per_m2": 2.76, "asymmetry": 0.53}, "C3": {"Vzz_1e21_V_per_m2": 3.55, "asymmetry": 0.49}, "C4": {"Vzz_1e21_V_per_m2": 2.45, "asymmetry": 0.1}, "C5": {"Vzz_1e21_V_per_m2": -3.41, "asymmetry": 0.09}, "C6": {"Vzz_1e21_V_per_m2": 2.43, "asymmetry": 0.34}, "C7": {"Vzz_1e21_V_per_m2": -3.19, "asymmetry": 0.05}, "C8": {"Vzz_1e21_V_per_m2": 2.61, "asymmetry": 0.11}, "C9": {"Vzz_1e21_V_per_m2": 1.31, "asymmetry": 0.98}, "C10": {"Vzz_1e21_V_per_m2": 1.59, "asymmetry": 0.87}, "C11": {"Vzz_1e21_V_per_m2": 3.15, "asymmetry": 0.09}, "C12": {"Vzz_1e21_V_per_m2": 2.36, "asymmetry": 0.27}, "C13": {"Vzz_1e21_V_per_m2": 2.97, "asymmetry": 0.07}, "H1": {"Vzz_1e21_V_per_m2": 2.76, "asymmetry": 0.05, "isotope": "2H", "quadrupole_coupling_size_MHz": 0.19, "highest_NQR_line_MHz": 0.145}, "H2": {"Vzz_1e21_V_per_m2": 2.78, "asymmetry": 0.05, "isotope": "2H", "quadrupole_coupling_size_MHz": 0.192, "highest_NQR_line_MHz": 0.146}, "H3": {"Vzz_1e21_V_per_m2": 2.79, "asymmetry": 0.06, "isotope": "2H", "quadrupole_coupling_size_MHz": 0.193, "highest_NQR_line_MHz": 0.148}, "H4": {"Vzz_1e21_V_per_m2": 3.03, "asymmetry": 0.16, "isotope": "2H", "quadrupole_coupling_size_MHz": 0.21, "highest_NQR_line_MHz": 0.166}, "H5": {"Vzz_1e21_V_per_m2": 3.4, "asymmetry": 0.16, "isotope": "2H", "quadrupole_coupling_size_MHz": 0.235, "highest_NQR_line_MHz": 0.185}, "H6": {"Vzz_1e21_V_per_m2": 2.83, "asymmetry": 0.07, "isotope": "2H", "quadrupole_coupling_size_MHz": 0.196, "highest_NQR_line_MHz": 0.15}, "H7": {"Vzz_1e21_V_per_m2": 2.92, "asymmetry": 0.06, "isotope": "2H", "quadrupole_coupling_size_MHz": 0.202, "highest_NQR_line_MHz": 0.154}, "H8": {"Vzz_1e21_V_per_m2": 2.8, "asymmetry": 0.07, "isotope": "2H", "quadrupole_coupling_size_MHz": 0.194, "highest_NQR_line_MHz": 0.149}, "H9": {"Vzz_1e21_V_per_m2": 2.85, "asymmetry": 0.06, "isotope": "2H", "quadrupole_coupling_size_MHz": 0.197, "highest_NQR_line_MHz": 0.151}, "H10": {"Vzz_1e21_V_per_m2": 2.76, "asymmetry": 0.04, "isotope": "2H", "quadrupole_coupling_size_MHz": 0.191, "highest_NQR_line_MHz": 0.145}, "H11": {"Vzz_1e21_V_per_m2": 2.69, "asymmetry": 0.05, "isotope": "2H", "quadrupole_coupling_size_MHz": 0.186, "highest_NQR_line_MHz": 0.142}, "O1": {"Vzz_1e21_V_per_m2": -22.0, "asymmetry": 0.71, "isotope": "17O", "quadrupole_coupling_size_MHz": 13.6, "highest_NQR_line_MHz": 3.78}, "O2": {"Vzz_1e21_V_per_m2": -12.6, "asymmetry": 0.55, "isotope": "17O", "quadrupole_coupling_size_MHz": 7.81, "highest_NQR_line_MHz": 2.23}, "O3": {"Vzz_1e21_V_per_m2": 16.9, "asymmetry": 0.98, "isotope": "17O", "quadrupole_coupling_size_MHz": 10.5, "highest_NQR_line_MHz": 2.78}, "O4": {"Vzz_1e21_V_per_m2": -22.1, "asymmetry": 0.68, "isotope": "17O", "quadrupole_coupling_size_MHz": 13.7, "highest_NQR_line_MHz": 3.81}, "O5": {"Vzz_1e21_V_per_m2": 16.0, "asymmetry": 0.23, "isotope": "17O", "quadrupole_coupling_size_MHz": 9.93, "highest_NQR_line_MHz": 2.95}, "N1": {"Vzz_1e21_V_per_m2": -1.68, "asymmetry": 0.37, "Vzz_axis": "at 61° to its shortest bond (to O)", "isotope": "14N", "quadrupole_coupling_size_MHz": 0.831, "highest_NQR_line_MHz": 0.701}, "N2": {"Vzz_1e21_V_per_m2": 12.5, "asymmetry": 0.65, "Vzz_axis": "towards a neighbouring O", "isotope": "14N", "quadrupole_coupling_size_MHz": 6.18, "highest_NQR_line_MHz": 5.64}, "N3": {"Vzz_1e21_V_per_m2": -5.82, "asymmetry": 0.32, "Vzz_axis": "at 90° to the line to its nearest atom, an H", "isotope": "14N", "quadrupole_coupling_size_MHz": 2.87, "highest_NQR_line_MHz": 2.38}}}, "structure": {"cell": {"a": 8.434, "b": 7.127, "c": 10.434, "beta": 106.79}, "sites": [["C", "2a", 0.0397, 0, 0.3634], ["C", "2a", 0.0898, 0.4356, 0.757], ["C", "2a", 0.1543, 0.9196, 0.0536], ["C", "2a", 0.1502, 0.2507, 0.7938], ["C", "2a", 0.2706, 0.2666, 0.9136], ["C", "2a", 0.2895, 0.0671, 0.1175], ["C", "2a", 0.3497, 0.7679, 0.2171], ["C", "2a", 0.3691, 0.3667, 0.5851], ["C", "2a", 0.3744, 0.1349, 0.0113], ["C", "2a", 0.4079, 0.9522, 0.2246], ["C", "2a", 0.4281, 0.1833, 0.5953], ["C", "2a", 0.4296, 0.6295, 0.3048], ["C", "2a", 0.451, 0.5037, 0.6765], ["H", "2a", -0.0166, 0.4446, 0.5461], ["H", "2a", 0.0416, 0.1528, 0.366], ["H", "2a", 0.1603, 0.9477, 0.3607], ["H", "2a", 0.1292, 0.6366, 0.0884], ["H", "2a", 0.1284, 0.2727, 0.1128], ["H", "2a", 0.2599, 0.4044, 0.5051], ["H", "2a", 0.3636, 0.0793, 0.5235], ["H", "2a", 0.382, 0.4874, 0.2975], ["H", "2a", 0.4052, 0.6468, 0.6686], ["H", "2a", 0.4058, 0.015, -0.0414], ["H", "2a", 0.489, 0.2058, 0.0658], ["O", "2a", -0.0473, 0.0836, 0.6451], ["O", "2a", 0.0254, 0.9494, 0.9634], ["O", "2a", 0.2265, 0.2162, 0.1758], ["O", "2a", 0.19, 0.9493, 0.7367], ["O", "2a", 0.2824, 0.4471, 0.9477], ["N", "2a", 0.095, 0.0831, 0.7211], ["N", "2a", 0.1703, 0.5551, 0.8475], ["N", "2a", 0.2004, 0.7543, 0.1143]], "relaxed_in": "r²SCAN+rVV10", "starting_structure": "a measured one from the Crystallography Open Database"}, "ground_state": {"method": "r²SCAN+rVV10", "program": "dft", "energy_above_hull_meV_per_atom": 370, "magnetic_order": "none"}, "notes_on_the_results": {"notes": ["By Löwdin's projections, N1's p orbital along the axis of Vzz holds 1.12 electrons, and the two across it 1.07 each on average; N2's p orbital along the axis of Vzz holds 0.82 electrons, and the two across it 1.39 each on average; N3's p orbital along the axis of Vzz holds 1.54 electrons, and the two across it 1.25 each on average. These counts move charge from anions to cations, so they compare only between sites with like neighbours, and to about 0.03 electron. In our tests such counts followed large changes of a gradient, but not always those of about 10%.", "Where the asymmetry is near 1, Vzz's sign and axis say little.", "The remaining notes are on the crystal's structure and ground state.", "The crystal's relaxation moved far from the starting structure.", "Its volume ends 7% smaller and its cell's c ends 7% shorter than in the measured structure from which it began. The calculation leaves out thermal and zero-point expansion."]}, "run_times": {"this_property": ["r²SCAN+rVV10 single point with electric field gradients (64 atoms, 72 k-points): 46 s on 16 vCPUs (Intel Xeon).", "r²SCAN+rVV10 single point (64 atoms, 72 k-points): 73 s on 16 vCPUs (Intel Xeon).", "Together these used 32 vCPU-minutes."]}}